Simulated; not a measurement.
{"formula": "Ag2PdAuCl6", "space_group": "P1", "property": "magnetic ground state among collinear orders", "method": {"name": "r²SCAN+rVV10", "program": "dft", "known_error": "On insulators without a U in our tests, it told rightly whether a magnet has a net moment or is an antiferromagnet in 124 of 135, missed measured ordered moments by 0.4 μB on average, and gave an order to 9 of 22 that really have none. Its competing phases and elements may have used any of our builds. Put on one zero, their energies agreed within 0.13 meV per atom in nine of ten, but about one magnetic run in fifty ended in another state."}, "notes": ["The moments are spins alone, and a site's is that within a sphere whose radius is about 0.4 of its atom's shortest bond.", "A label such as Cl1 counts that element's sites, in the structure's order.", "The values with spin–orbit coupling rest on a further run, with no atom moved and the spins started along c. All the others leave it out.", "Without a U, the gap in r²SCAN+rVV10 of a compound with moments on an open d shell can be several times too narrow."], "caution": "Some of these results are doubtful; see the notes after them.", "values": {"magnetic_order": "antiferromagnetic", "kind_of_order_is_decided_in_this_method": false, "net_moment_μB_per_formula_unit": 0.0, "site_moments_μB": {"Pd": [0.06, -0.06], "Au": [0.37, -0.37], "Cl1": [0.08, -0.08], "Cl2": [0.12, -0.12], "Cl5": [0.12, -0.12], "Cl6": [0.08, -0.08]}, "with_spin_orbit": {"sizes_of_spin_moments_μB": {"Au": 0.37}}, "without_it_on_the_same_k_points": {"sizes_of_spin_moments_μB": {"Au": 0.37}}, "list_of_orders": [{"order": "the ground state's order (spins opposed in all of the Au–Au pairs at 6.13 Å, all at 6.52 Å, none at 6.56 Å and all at 7.19 Å)", "energy_meV_per_magnetic_atom": -0.9}, {"order": "parallel spins", "energy_meV_per_magnetic_atom": 0}, {"order": "spins opposed in none of the Au–Au pairs at 6.13 Å, all at 6.52 Å, all at 6.56 Å and all at 7.19 Å", "energy_meV_per_magnetic_atom": 0.1}, {"order": "spins opposed in all of the Au–Au pairs at 6.13 Å, none at 6.52 Å, all at 6.56 Å and none at 7.19 Å", "energy_meV_per_magnetic_atom": 0.7}]}, "structure": {"cell": {"a": 6.132, "b": 6.522, "c": 7.189, "alpha": 74.38, "beta": 68.65, "gamma": 62.32}, "sites": [["Ag", "1a", 0, 0, 0], ["Ag", "1a", 0.2017, 0.4142, 0.4968], ["Pd", "1a", 0.4801, 0.2345, 0.969], ["Au", "1a", 0.4712, 0.737, 0.4768], ["Cl", "1a", 0.0697, 0.7605, 0.7053], ["Cl", "1a", 0.2433, 0.075, 0.2504], ["Cl", "1a", 0.3912, 0.0788, 0.7646], ["Cl", "1a", 0.5857, 0.3824, 0.166], ["Cl", "1a", 0.716, 0.391, 0.689], ["Cl", "1a", 0.8882, 0.69, 0.2657]], "relaxed_in": "r²SCAN+rVV10", "starting_structure": "a calculated one from the Alexandria database"}, "ground_state": {"method": "r²SCAN+rVV10", "program": "dft", "energy_above_hull_meV_per_atom": 58}, "notes_on_the_results": {"notes": ["By their coarse meshes of k-points, the list's energies can be several meV off.", "The magnetic order is undecided, since the lowest states are too close to rank with confidence. One of them has a net moment of 1.0 μB per formula unit, and the values are for another. Spins are opposed in all of the Au–Au pairs at 6.13 Å and in all at 6.52 Å. The spins form alternating (111) layers, 5.0 Å apart. With its spins parallel, the net moment is 1.00 μB per formula unit, which counts the spin outside the spheres too.", "This is the lowest state found from 13 collinear starts. The list's distances and energies, per Au, are from rougher runs with fewer k-points, on the structure relaxed from parallel spins. With the full k-points, and relaxed only where that promised a gain, this state lies 0.9 meV per Au below parallel spins. Relaxing this order promised next to no gain, so its structure is the one to which the parallel start relaxed. The gap depends on the order: in r²SCAN+rVV10 and on the same k-points, another state, with a net moment of 1.0 μB per formula unit, has a gap that is 0.09 eV narrower. The list leaves out further states, from +3.8 up."]}}